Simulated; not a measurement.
{"step": "O3* → O2* + O*", "covered_by": "CO*, 10 in the cell, or 9.8 a nm²", "face": "Ru(0001)", "about": "Part of a network of reactions for the thermal atomic layer deposition of Ru on itself. The slab was cut from the crystal at rev-vdW-DF2's lattice (a = 2.711, c = 4.276 Å), and is 6.4 Å thick, with its lowest 50% of atoms held. In rev-vdW-DF2's tests of this slab with Cl, CO and an adatom, a finer k-mesh than the energies' moved an energy of adsorption by up to 0.01 eV (0.5%), a wider cell (where the site was the same) by 0.01 eV (0.6%), and more held layers by 0.07 eV (3.3%), where the percentages are of those energies' mean size.", "method": "Plane-wave PAW DFT in our DFT code. rev-vdW-DF2 made the structures and vibrations, from starts that learned potentials proposed, and r²SCAN+rVV10, optB88-vdW and RPBE are single points on those structures. optB88-vdW is close kin to rev-vdW-DF2, so their agreement shows little. RPBE has no dispersion, so it binds large fragments too weakly, to the slab and to each other. A star marks what is adsorbed. Energies are electronic, with no zero-point energy unless they say so. PET-MAD ran with D3 dispersion. The slab is Ru64, with its lowest 32 atoms held, in a cell of 1.02 nm² by 22.5 Å, with a dipole correction. Its k-mesh is 2×2 shifted for structures and 3×3 shifted for energies, which are extrapolated from a Gaussian smearing of 0.2 eV. Each energy had a search for lower electronic states. rev-vdW-DF2's also tested for a magnet, and the other methods have spin only where it found one. In a bond or a structure the slab's atoms are marked (s) and the layer's (l), and z is from the slab's highest atom under the layer alone. Atoms count as bonded within 1.22 times the sum of their covalent radii plus 0.1 Å, and hollows of different stacking aren't told apart. Wavenumbers are with the slab held still, so by the reduced mass the stretch of a bond to one of its atoms is too low, by up to about half where that atom is much the lighter. The layer is held still too, so the stretch of a heavy atom's bond to one of its light atoms can be several times too low. The layer's copies are spectators, and whatever the equation names is added to them. Every structure has that same count, which stay whole on the slab but are arranged anew, and its energy is taken against the layer alone, as its own search arranged it, which needn't be the lowest way. What is added can squeeze the spectators into the rest of a small cell, which can cost more than on a wide face at this coverage. Only a metal atom that is added, bare or in a complex, may bond to spectators, and not if one of its ligands is their like. Any other bond to one counts as another species, and so as another step. Whether such a layer would form, or last at a process's temperature, isn't tested here. Each reactant and product is at its lowest found, in a cell of its own with the whole layer. But O3* was sought by landing the free molecule, so a lower form may lie behind a barrier. A path may pass through such a form, and the values still count from the given one.", "the_layer_alone_in_rev-vdW-DF2": {"copies_by_their_bonds": {"C to 3 Ru": 7, "C to 1 Ru": 3}}, "search": "The learned potential PET-MAD began 18 scans and 40 guesses with the bonds half made, tried tops in 32 further arrangements of the spectators, and refined the lowest. DFT tried 2 of its lowest paths, and a lower one may exist. Moves between sites, of the spectators too, are taken to be faster than the step.", "known_errors": ["Against 15 barriers of small molecules on Ru, Rh, Ir and NiAl, derived from measurements (three are those of functionals that match molecular beams, one of them RPBE), the mean absolute error was 0.41 eV (46% of the mean size) in rev-vdW-DF2, 0.50 (55%) in r²SCAN+rVV10, 0.35 (39%) in optB88-vdW and 0.16 (18%) in RPBE. On average rev-vdW-DF2 put the 7 from the gas 0.56 eV (77%) too low, the 5 splittings on the surface 0.29 eV (31%) too low and the 3 recombinations 0.28 eV (22%) too high. In rev-vdW-DF2, 29 differences between them of over 0.2 eV (0.87 on average) were 58% off, and 86% had the right sign. So rev-vdW-DF2 missed our pass mark (0.2 eV and 25%, with differences under 50% off and 85% right in sign). RPBE met it. Trends between faces are barely tested. No measured case had a halogen, a precursor or a large ligand, or was on Mo or a silicide.", "That check is of clean faces. Among spectators only two values were checked, water's binding among O on Ru and CO's barrier to burning among O on Rh (with 0.44 of a layer, against the measured 0.5), and the mean absolute error was 0.18 eV (20% of the mean size) in rev-vdW-DF2, 0.33 (37%) in r²SCAN+rVV10, 0.18 (21%) in optB88-vdW and 0.27 (30%) in RPBE. These are too few for a pass.", "A lower arrangement may exist. A fragment that is no step's reactant has seldom had such a start.", "Of 161 random states and tops on covered faces, a search twice as long from another seed found one lower by over 0.1 eV for 29 (18%), by 1.12 eV at most, and only a higher one for 25. It found one for 1 of the 2 that had none.", "In 14 random cases with no spin in the narrower cells, VASP's r²SCAN+rVV10 gave the saddles' heights over their two ends within 0.008 eV of this program's on average (1.0% of their mean size), and 0.04 eV at worst."], "outcome": "On the lowest proposed path DFT found no saddle, and its start relaxed straight to the products. The top is no stationary point: DFT relaxed it with its reacting coordinates held where PET-MAD's path was highest, and with springs on any other bond within the adsorbate that was about to part.", "reaction_energy_eV": {"covered": {"rev-vdW-DF2": -2.78, "r²SCAN+rVV10": -2.91, "optB88-vdW": -2.8, "RPBE": -2.59, "range": "0.32 eV, 12% of their mean size (0.13 eV without RPBE)", "signs": "agree"}}, "entrance": "PET-MAD pressed the molecule through the layer onto the slab and lifted it off in several ways, and DFT relaxed only the highest point of the lowest one or two, with the height of its centre held and springs that keep its bonds from stretching far, which can raise it. A point whose layer then moved by over 0.8 Å is passed over, so the easiest way in may be lower. It lay 4.5 Å from the slab, and at -0.17 eV against the free molecule in rev-vdW-DF2. So no clear barrier over the gas was seen, but the potential may hide one further in.", "in_rev-vdW-DF2": {"apart": {"O3*": "O to 2 Ru; O to 1 Ru", "O*": "O to 3 Ru", "O2*": "O to 1 Ru; O to 2 Ru"}, "along_the_path": {"top": {"eV_against_the_top_on_the_structures_mesh": 0.0, "parting_O2–O3_Å": 1.56, "bonded": "O to 1 Ru; O to 2 Ru"}, "after": {"eV_against_the_top_on_the_structures_mesh": -1.11, "parting_O2–O3_Å": 2.79, "bonded": "O to 1 Ru; O to 3 Ru"}}, "at_the_top": {"bonds_to_the_slab_Å": {"O1–Ru(s)": [1.98], "O3–Ru(s)": [2.08, 2.08]}, "own_bonds_Å": {"O1–O2": 1.34, "O2–O3": 1.56}, "bader_charge_e": -0.82, "bader_charges_e": {"O1": -0.35, "O2": 0.05, "O3": -0.52}, "work_function_eV": {"the_layer_alone": 6.91, "with_it": 6.97}, "wavenumbers_cm-1": "307i 154 170 193 326 361 424 581 901", "to_the_nearest_spectators_Å": ["O2–O(l) 2.75", "O2–O(l) 2.79", "O1–C(l) 2.98"], "structure_Å": "O1 0.00 0.00 1.89; O2 -0.08 -1.15 2.57; O3 -0.05 -2.36 1.59; Ru(s) -0.05 0.16 -0.09; Ru(s) 1.25 -2.19 -0.03; Ru(s) -1.34 -2.19 -0.03; O(l) -2.81 -1.40 2.60; O(l) 2.70 -1.41 2.59; C(l) 2.45 1.66 1.52"}}, "notes": ["Where a top lies below the reactants or the products, the barrier is only the rise to the higher of those."], "doubts": ["Some of these results are doubtful; see the notes after them."], "notes_on_the_results": {"doubts": ["In rev-vdW-DF2 3 of 4 starts of O3* didn't stay as they were. The lowest of those became O2* + O*, 1.35 eV below the given state, which may be short-lived.", "On PET-MAD 32 of 56 starts of O3* broke up, so it may split where it reaches the slab, as most of those starts put it in a ready hole in the layer. Its state is only the lowest that stayed whole."]}, "run_times": ["a search for a fragment's layers with the learned potential PET-MAD (104 atoms): 2,716 s on 16 vCPUs (AMD EPYC).", "anneals by molecular dynamics, and relaxations with a learned potential, and not DFT (84 atoms): 67 s on one shared H100.", "relaxations with a learned potential, and not DFT (84 atoms): 2 s on one shared H100.", "rev-vdW-DF2 relaxation of a slab in our DFT code, 4 runs (84 atoms): 60 to 220 s each on 16 vCPUs (AMD EPYC, Intel Xeon).", "rev-vdW-DF2 single point on a slab in our DFT code, with a search for lower electronic states, 3 runs (84 to 87 atoms): 22 to 374 s each on 16 vCPUs (AMD EPYC).", "a search for a fragment's poses with the learned potential PET-MAD (67 atoms): 125 s on 16 vCPUs (AMD EPYC).", "a search for a fragment's poses among spectators with the learned potential PET-MAD (87 atoms): 711 s on 16 vCPUs (AMD EPYC).", "a search for a step's saddles with the learned potential PET-MAD (87 atoms): 961 s on 16 vCPUs (AMD EPYC).", "rev-vdW-DF2 search for a saddle and its ends in our DFT code, with the learned potential PET-MAD choosing the steps (87 atoms): 590 s on 16 vCPUs (AMD EPYC).", "r²SCAN+rVV10 single point on a slab in our DFT code, with a search for lower electronic states, 2 runs (84 to 87 atoms): 137 to 142 s each on 16 vCPUs (AMD EPYC).", "optB88-vdW single point on a slab in our DFT code, with a search for lower electronic states, 2 runs (84 to 87 atoms): 42 to 64 s each on 16 vCPUs (AMD EPYC).", "RPBE single point on a slab in our DFT code, with a search for lower electronic states, 2 runs (84 to 87 atoms): 32 to 44 s each on 16 vCPUs (AMD EPYC).", "rev-vdW-DF2 force constants of an adsorbate by finite differences in our DFT code (87 atoms): 767 s on 16 vCPUs (Intel Xeon)."]}